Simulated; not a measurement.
{"formula": "Ba4Mg3In", "space_group": "P4/mmm", "property": "optical response and colour of a metal", "method": {"name": "r²SCAN", "program": "dft", "known_error": "In our tests on 21 metals, its reflectance near 633 nm missed the measured one by 4 percentage points in the median, but by 19 to 28 in copper, TiN and AuAl₂, and in an earlier test by 38 in VN."}, "notes": ["The spectrum is that of independent particles, without local fields or spin–orbit coupling. The free electrons' damping isn't calculated, but taken as 0.1 eV. The transitions between bands are smeared by 0.1 eV, and their lifetimes, which would smooth peaks and dips, are left out.", "A reflectance is a flat surface's at normal incidence, and the colour is that of its mirror reflection in daylight. They and ε are means over polarisations. The film is free-standing and has that mean ε, and the sunlight is AM1.5G. The sphere is far smaller than the wavelength, and a value for a range is a mean over photon energy. The dip is the lowest clear local minimum from 390 to 750 nm, and its place is only rough.", "The lowest plasmon is taken as the first energy at which ε₁ rises through zero with an ε₂ under 2, or under 5 if that zero is sharp. The strongest peak of energy loss can lie far higher. Over 8 eV ε₁ often grazes zero, so the plasmon can be many eV wide, and another zero could have counted. Its energy hasn't been tested against measurement."], "values": {"unscreened_plasma_energy_of_free_electrons_eV": 3.24, "least_unscreened_plasma_energy_over_polarisations_eV": 2.58, "polarisation_of_plasmon_and_onset": "across c", "lowest_plasmon_eV": 8.54, "interband_onset_eV": null, "reflectance_percent": {"450 nm": 54, "550 nm": 57, "633 nm": 52, "650 nm": 51}, "permittivity_at_633_nm": {"ε1": -3.0, "ε2": 14}, "dip_in_reflectance": {"wavelength_nm": 690, "reflectance_percent": 49}, "interband_ε2": {"0.5 eV": 57, "0.75 eV": 42, "1 eV": 18, "1.25 eV": 14, "1.5 eV": 12, "2 eV": 14, "3 eV": 6.6, "5 eV": 2.5}, "plasmonic_quality_−ε1/ε2_at_633_nm": 0.22, "colour_CIELAB": {"L*": 79, "a*": -1, "b*": 2, "C*": 3}, "sunlight_absorbed_by_an_opaque_piece_percent": 41, "daylight_through_a_10_nm_film_percent": 37, "width_of_hyperbolic_range_eV": 0.0, "absorption_of_a_small_sphere_in_water_um2_per_um3": {"400 to 700 nm": 30, "700 to 1350 nm": 9.5}, "mean_interband_ε2_from_800_to_2500_nm": 26}, "structure": {"cell": {"a": 4.325, "c": 17.544}, "sites": [["Ba", "2g", 0, 0, 0.1278], ["Ba", "2g", 0, 0, 0.3833], ["Mg", "1c", 0.5, 0.5, 0], ["Mg", "2h", 0.5, 0.5, 0.2531], ["In", "1d", 0.5, 0.5, 0.5]], "relaxed_in": "r²SCAN", "starting_structure": "a calculated one from the Alexandria database"}, "ground_state": {"method": "r²SCAN", "program": "dft", "energy_above_hull_meV_per_atom": 55, "magnetic_order": "none"}, "notes_on_the_results": {"notes": ["The free electrons' plasma energy is 3.24 eV (3.5 across c and 2.6 along c). The plasmon is given for light polarised across c, where the crystal conducts best. With the transitions between bands, the lowest plasmon lies at 8.54 eV, where that polarisation's ε₁ rises through zero and ε₂, with the free electrons' part, is 0.37.", "For light polarised across c, the ε₂ of the transitions between bands is already over 1 at 0.3 eV, the lowest energy that is looked at, so no onset is given. A clear window, in which it stays under 1 just above the plasmon, is looked for only where the plasmon lies under 5 eV.", "At 633 nm, depending on the polarisation, it reflects 52% across c and 54% along c, a contrast of 2 points.", "The absorption of a small sphere of it in water has no strong, clear peak between 0.5 and 5 eV, but rises to 156 μm² per μm³ by 5 eV. The sphere's plasmon needs ε₁ near −3.5 and a small ε₂."]}, "run_times": {"this_property": ["r²SCAN single point with independent-particle optics (8 atoms, 196 k-points, 98-point k-mesh for the optics, 150 bands, k·p interpolation between the k-points): 87 s on 4 vCPUs (AMD EPYC)."]}}